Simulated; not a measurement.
{"formula": "VAuAl", "space_group": "P4/nmm", "property": "a calculation that gave no result", "of": {"calculation": "a metal's optical spectrum", "settings": {"wavelength": 633, "thickness": 10, "windows": true}}, "method": {"name": "a metal's optical spectrum, for the crystal as relaxed in r²SCAN", "program": "dft"}, "caution": "The crystal's structure or ground state is in some doubt; see the notes after the results.", "structure": {"origin_choice": 2, "cell": {"a": 3.202, "c": 8.977}, "sites": [["V", "2c", 0.25, 0.25, 0.0625], ["Au", "2c", 0.25, 0.25, 0.3878], ["Al", "2c", 0.25, 0.25, 0.7635]], "relaxed_in": "r²SCAN", "starting_structure": "a calculated one from the Alexandria database"}, "ground_state": {"method": "r²SCAN", "program": "dft", "energy_above_hull_meV_per_atom": 67, "magnetic_order": "antiferromagnetic"}, "notes_on_the_results": {"notes": ["The electrons settled in another state when the spectrum was calculated.", "The remaining notes are on the crystal's structure and ground state.", "The crystal lies 67 meV per atom above another structure of this formula, one from our own calculations in space group P6_3/mmc.", "Only some starts reach its moments, and DFT often gives such a metal moments that the real one lacks, so this one's may not be real.", "A further run with spin–orbit coupling ended with markedly other moments than the ground state's, which may or may not be the coupling's doing."]}, "run_times": {"this_calculation": ["r²SCAN single point with independent-particle optics (6 atoms, 968 k-points, 39 empty bands, spin-polarised): 30 min on 4 vCPUs (AMD EPYC)."]}}